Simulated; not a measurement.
{"formula": "La11Fe4Ga9", "space_group": "Cmmm", "property": "Bader charges", "method": {"name": "r²SCAN, with Bader's analysis of the density", "program": "our DFT code", "known_error": "In our tests on over 100 crystals, our DFT code's and VASP's mean charges of an element differed by 0.01 e in the median, and by about 0.3 e at most, in perchlorates, where our DFT code's match a calculation with all the electrons."}, "notes": ["Sites are numbered by element in the order of the structure's list, and are given only where an element's atoms differ by 0.05 e or more.", "A Bader charge is not an oxidation state: in a salt it's usually smaller, and in an alloy it also counts how the atoms share the space.", "Our own script averages the atoms' charges, and gives any maximum of the density on a bond between two like atoms of a non-metal or metalloid to those atoms.", "Electrons between the atoms, as in an electride, count as an atom's unless the density has a maximum there.", "The remaining notes are on the crystal's structure and ground state.", "r²SCAN puts the magnetic metals Cr, Fe and Co too low in energy beside many of their compounds, so one that has been made can seem unstable, most of all where that element is among its competing phases.", "r²SCAN can give a metal moments that are too large, or that the real one lacks, and can choose the wrong order."], "values": {"mean_charges_e": {"La": 1.12, "Fe": -0.72, "Ga": -1.05}, "charges_of_unlike_sites_e": {"La1": 1.25, "La2": 1.16, "La3": 1.13, "La4": 1.17, "La5": 1.03}, "mean_basin_volumes_Å3": {"La": 24.3, "Fe": 19.2, "Ga": 27.4}}, "structure": {"cell": {"a": 14.159, "b": 21.325, "c": 3.916}, "sites": [["La", "2a", 0, 0, 0], ["La", "4g", 0.3106, 0, 0], ["La", "4i", 0, 0.1689, 0], ["La", "4i", 0, 0.3758, 0], ["La", "8p", 0.238, 0.1731, 0], ["Fe", "8q", 0.1586, 0.3956, 0.5], ["Ga", "2c", 0.5, 0, 0.5], ["Ga", "8q", 0.0981, 0.2733, 0.5], ["Ga", "8q", 0.1554, 0.0677, 0.5]], "relaxed_in": "r²SCAN", "starting_structure": "a guess, made by putting other elements into a known structure and scaling its cell"}, "ground_state": {"method": "r²SCAN", "program": "our DFT code", "energy_above_hull_meV_per_atom": 185, "magnetic_order": "antiferromagnetic"}, "run_times": {"this_property": ["Our DFT code, r²SCAN single point with Bader charges (24 atoms, 168 k-points, spin-polarised): 3.8 min on 16 vCPUs (Intel Xeon)."]}}